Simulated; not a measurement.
{"formula": "NaB15", "space_group": "Imma", "property": "relaxed structure and ground state", "method": {"name": "LDA", "program": "dft", "in_general": "The crystal is relaxed with density functional theory in a plane-wave PAW code, using LDA, the local density approximation, with spin. DFT starts from a learned potential's guess (PET-MAD or PET-OMat) where that lies near the starting structure, and from the starting structure too where the guess goes far. A few collinear magnetic orders are tried wherever a moment survives, and the relaxation keeps the starting symmetry unless such an order lowers it. All this is at 0 K, for perfectly ordered crystals, without zero-point energy, spin–orbit coupling, a Hubbard U or long-range dispersion forces.", "caveats": ["Its PAW files were made for PBE, and in tests two programs' LDA formation energies typically differed by 0.01 eV per atom, and by 0.02 in oxides."]}, "values": {"volume_Å3_per_atom": 7.6, "density_g_per_cm3": 2.53, "formation_energy_eV_per_atom": -0.045, "band_gap_eV": 0.0, "magnetic_order": "none"}, "structure": {"cell": {"a": 5.766, "b": 10.178, "c": 8.289}, "sites": [["Na", "4e", 0, 0.25, 0.1605], ["B", "4e", 0, 0.25, 0.7495], ["B", "8h", 0, 0.0997, 0.6546], ["B", "8h", 0, 0.1466, 0.8916], ["B", "8h", 0, 0.1648, 0.4551], ["B", "16j", 0.1607, 0.0492, 0.335], ["B", "16j", 0.2481, 0.0808, 0.5374]], "relaxed_in": "LDA", "starting_structure": "a calculated one from the Materials Project", "before_relaxation": {"space_group": "Imma", "cell": {"a": 5.837, "b": 10.263, "c": 8.427}, "sites": [["Na", "4e", 0, 0.25, 0.1617], ["B", "4e", 0, 0.25, 0.7557], ["B", "8h", 0, 0.1026, 0.6514], ["B", "8h", 0, 0.1452, 0.8965], ["B", "8h", 0, 0.1648, 0.4522], ["B", "16j", 0.1605, 0.0471, 0.3343], ["B", "16j", 0.2473, 0.0815, 0.5357]]}}, "notes_on_the_results": {"notes": ["Relaxed NaB₁₅: space group Imma, 32 atoms in the primitive cell, 7.60 Å³ per atom, 2.53 g/cm³", "Neighbours: Na has 16 B at 2.46 to 2.83 Å [4 more B at 3.16 Å]. B1 has 4 B (2 at 1.58 and 2 at 1.72 Å). B2 has 7 B (6 at 1.72 to 1.78 and 1 at 2.02 Å). B3 has 5 B (3 at 1.58 to 1.70 and 2 at 2.02 to 2.10 Å) and 1 Na at 2.46 Å. B4 has 6 B (1 at 1.73, 1 at 1.78 and 4 at 1.80 Å) and 1 Na at 2.59 Å. B5 has 6 B at 1.75 to 1.85 Å and 2 Na at 2.67 and 2.83 Å. B6 has 6 B at 1.70 to 1.80 Å and 1 Na at 2.79 Å. The shortest Na–Na distance is 3.24 Å.", "Formation energy: −0.045 eV per atom, from bcc Na (space group Im-3m) and α-rhombohedral B (space group R-3m).", "Magnetism: no moments survive from a start with parallel spins.", "Band gap (LDA): none, as the valence and conduction bands overlap, by at least 0.11 eV. The density of states at the Fermi level, averaged over about 0.1 eV, is under 0.02 per eV per atom."]}, "run_times": {"this_calculation": ["The learned potential PET-MAD, first guess at the structure, which DFT may not use (32 atoms): 14 s on 4 vCPUs (Intel Xeon).", "LDA single point, 2 runs (32 atoms): 14 s (45 k-points, spin-polarised) and 16 s (144 k-points, light settings) on 4 vCPUs (Intel Xeon).", "LDA single point, 2 runs (32 atoms): 6 s (144 k-points, spin-polarised, light settings) and 10 s (360 k-points) on 16 vCPUs (Intel Xeon).", "LDA relaxation, 2 runs (32 atoms): 5 s (75 k-points, 8 steps) and 15 s (192 k-points, 5 steps) on 16 vCPUs.", "LDA single point with band energies, 4 runs (32 atoms, 192 k-points): from 8 s (bands at 30 k-points) to 43 s (bands at 161 k-points) on 16 vCPUs (Intel Xeon), summing to 90 s.", "Together these used 37 vCPU-minutes."]}}